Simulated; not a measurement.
{"material": "amorphous Si₉₃La₇ oxynitride with 63% N", "nominal_atomic_percent": {"La": 2.81, "N": 37.74, "O": 22.17, "Si": 37.29}, "how_its_cells_were_made": "The learned potential PET-MAD-S 1.6 cooled 6 melts of about 100 atoms (starting temperature 3500 to 4200 K) at 76 to 91 K/ps, with its pressure corrected to DFT's, to 45% of their starting temperature, and then to 300 K in a few ps. VASP, in r²SCAN+rVV10 without spin, then relaxed each glass's atoms and volume at 0 K. Springs kept the hot anions from pairing. So fast a quench leaves more disorder than a real glass has, and the composition may really crystallise or unmix.", "cell": "Number 3 of 6. One cell's values scatter about the glass's.", "atoms_in_the_cell": {"La": 2, "N": 38, "O": 22, "Si": 38}, "structure": {"method": "A learned potential's quench, last relaxed in r²SCAN+rVV10 by our DFT code.", "cubic_cell_side_angstrom": 10.664, "positions_angstrom": {"La": [[4.41, 8.91, 10.42], [10.19, 1.03, 4.51]], "N": [[8.47, 7.5, 6.94], [3.81, 4.45, 7.78], [10.14, 8.77, 0.47], [7.6, 2.91, 4.57], [8.99, 3.26, 0.74], [8.87, 9.82, 8.49], [3.22, 0.47, 3.53], [7.05, 4.25, 2.46], [10.61, 7.56, 8.2], [7.77, 2.34, 9.14], [9.63, 7.41, 4.4], [0.97, 9.75, 3.84], [6.57, 3.67, 7.03], [9.69, 5.95, 1.19], [5.67, 6.92, 3.44], [6.88, 4.72, 10.07], [7.4, 0.76, 6.59], [5.31, 4.4, 4.58], [7.79, 5.6, 5.02], [3.7, 8.55, 4.65], [8.16, 7.08, 9.74], [8.0, 8.3, 1.64], [1.12, 4.09, 1.51], [3.57, 5.41, 2.36], [3.03, 7.15, 7.32], [10.03, 9.71, 5.99], [4.08, 2.01, 6.02], [5.24, 2.04, 3.16], [6.95, 8.63, 4.86], [8.94, 0.36, 0.32], [2.39, 9.47, 1.27], [6.24, 2.35, 0.59], [2.09, 3.06, 9.77], [2.23, 8.14, 9.76], [5.19, 6.83, 9.1], [9.01, 4.89, 8.12], [1.23, 7.53, 5.44], [6.28, 0.01, 9.53]], "O": [[10.6, 5.08, 5.85], [9.28, 2.79, 6.55], [5.55, 9.12, 2.46], [5.04, 2.25, 8.69], [3.45, 5.99, 4.98], [5.97, 6.99, 0.77], [0.88, 3.58, 7.73], [2.6, 10.42, 5.98], [8.99, 10.53, 2.97], [5.6, 6.19, 6.6], [5.45, 10.6, 4.86], [1.0, 5.72, 3.54], [1.34, 2.07, 5.42], [1.63, 5.68, 9.03], [3.7, 3.1, 1.19], [1.99, 1.25, 7.87], [10.29, 1.92, 9.31], [4.2, 0.62, 1.04], [9.68, 4.12, 3.21], [1.69, 1.46, 1.37], [6.34, 9.35, 7.28], [0.72, 10.34, 9.76]], "Si": [[4.47, 1.19, 4.43], [6.23, 1.66, 9.66], [6.54, 6.42, 9.98], [2.01, 5.15, 2.48], [10.1, 4.13, 7.03], [2.32, 4.32, 8.62], [4.87, 2.02, 1.5], [6.65, 10.03, 5.82], [7.6, 3.99, 8.68], [4.42, 6.21, 7.77], [4.77, 3.04, 7.3], [10.05, 4.42, 1.56], [2.76, 0.28, 1.87], [9.79, 10.02, 9.89], [6.45, 7.75, 2.12], [9.01, 1.95, 10.34], [8.91, 9.79, 1.59], [0.11, 8.72, 4.83], [9.62, 8.79, 7.3], [0.23, 6.31, 4.82], [1.08, 2.17, 8.77], [7.24, 10.36, 8.2], [7.68, 2.4, 6.22], [1.29, 9.09, 0.09], [9.05, 7.32, 0.6], [9.07, 6.66, 8.32], [2.15, 2.92, 0.79], [1.67, 7.25, 8.49], [2.45, 1.33, 6.3], [5.33, 8.52, 4.05], [8.13, 7.34, 5.27], [2.89, 7.35, 5.62], [2.54, 9.85, 4.43], [4.47, 5.71, 3.72], [6.18, 3.31, 3.63], [6.34, 5.04, 5.78], [7.28, 3.74, 0.84], [8.23, 4.42, 3.8]]}}, "density": {"method": "The volume that VASP's r²SCAN+rVV10 gave after the learned potential's quench.", "known_error": "It was 4% from the measured density (root mean square) in 45 oxide glasses and dense films.", "g_per_cm3": 3.05}, "thermal_conductivity": {"method": "Calculated by the harmonic theory of Allen and Feldman, in r²SCAN+rVV10 without spin, by our plane-wave PAW DFT code. That relaxed the cell's atoms again at its volume, to 0.003 eV/Å, and found its force constants by perturbation theory, at 500 eV and Γ. They were interpolated to 4×4×4 wavevectors, with the long-ranged forces of the Born charges. A mode's diffusivity sums its couplings to the others by the heat flux, and we gave that sum's delta function a Gaussian's standard deviation of 1.7 meV, which is four spacings of the lower half of the modes. The modes have Bose–Einstein statistics, and the structure is frozen at every temperature. Anharmonicity, the long free paths of sound waves, any electrons' heat and a film's interfaces are left out.", "known_error": "It usually reads low, and it failed its check on films. For about 55 bulk oxide glasses at room temperature, it gave a median 0.8 of the measured value, and 0.65 to 1.1 for eight in ten. About a quarter of those were measured as diffusivities, which we multiplied by our own heat capacities. For 19 oxide and nitride films the median was 0.8 too, but that range was 0.5 to 1.6, and it predicted the changes between one laboratory's films no better than assuming none. In–Zn and In–Ga–Zn oxides read 0.45 to 0.75, and no oxide of Hf or Zr could be checked. Other temperatures are nearly unchecked, and the cold values can be much lower still, as Si₃N₄'s was at 100 K.", "at_300_k_w_per_m_k": 1.07, "along_x_y_and_z_at_300_k_w_per_m_k": [1.13, 1.02, 1.06], "by_temperature_w_per_m_k": {"100 K": 0.419, "150 K": 0.657, "200 K": 0.836, "250 K": 0.97, "300 K": 1.07, "400 K": 1.21, "500 K": 1.29, "600 K": 1.35}}, "dielectric_response": {"method": "Perturbation theory in r²SCAN+rVV10 by our DFT code, on a shifted 2×2×2 mesh, with the ions' part from the harmonic modes at Γ. One soft mode can dominate that part in a cell.", "known_error": "These weren't themselves checked against measurements. In 356 oxide cells both constants were a median 2% above those of a method in VASP, whose static constant erred by about 25% against measured oxides. That one was 1.6 to 1.8 times too high for five of nine films with much La or Zr, and only 0.4 to 0.6 of the four highest measured constants, those of Nb₂O₅, SrTa₂O₆, LaLuO₃ and a bismuth borate.", "electronic_dielectric_constant": 3.51, "static_dielectric_constant": 7.92, "mean_born_charges_e": {"La": 4.0, "N": -2.33, "O": -1.94, "Si": 3.25}}, "run_times": ["r²SCAN+rVV10 relaxation, perturbation theory with a field and Allen–Feldman sums in our DFT code (100 atoms): 429 s on 16 vCPUs (AMD EPYC)."]}